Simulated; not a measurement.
{"title": "C₃H₈(g) → CH(CH₃)₂* + H*, at an atom of a step's edge and the lower terrace's nearest (bare C and bare Si) on otherwise H-covered 4H-SiC(0001) with bilayer steps", "sort": "dissociative adsorption", "process": "epitaxy on 4H-SiC from the vapour, or its doping, pretreatment or contamination", "equation": "C₃H₈(g) → CH(CH₃)₂* + H*", "surface": "H-covered 4H-SiC(0001) with bilayer steps: the face that ends in Si, with a strip of the top bilayer, four zigzag chains wide, that runs along ⟨11-20⟩ and repeats every eight. The slab is two atomic layers thinner between the strips. The site is at the edge that ends in atoms with one dangling bond each. At the other edge, a top atom of Si is bonded to the lower terrace, and one of C bears two H. The terraces are far narrower than an off-axis wafer's, and only one of the polytype's two sorts of bilayer is on top. Each dangling bond bears H, except at the reacting site. The site is an atom of a step's edge and the lower terrace's nearest (C and Si), which are bare. What it costs to uncover a site isn't counted. In the equation, * marks a group on the surface.", "molecules": ["propane"], "series": [{"series": "dissociative adsorption, as the reaction changes (crystal: 4H-SiC; face: (0001) with bilayer steps; cover of the other sites: H; at an atom of a step's edge and the lower terrace's nearest (bare C and bare Si))", "what_changes": "the reaction", "here": "C₃H₈(g) → CH(CH₃)₂* + H*"}, {"series": "dissociative adsorption, as the site changes (reaction: C₃H₈(g) → CH(CH₃)₂* + H*; crystal: 4H-SiC; face: (0001) with bilayer steps; cover of the other sites: H)", "what_changes": "the site", "here": "at an atom of a step's edge and the lower terrace's nearest (bare C and bare Si)"}, {"series": "dissociative adsorption, as the face changes (reaction: C₃H₈(g) → CH(CH₃)₂* + H*; crystal: 4H-SiC; cover of the other sites: H; site: an atom of a step's edge and the lower terrace's nearest)", "what_changes": "the face", "here": "(0001) with bilayer steps, at an atom of a step's edge and the lower terrace's nearest (bare C and bare Si)"}], "method": {"slab": "The slab has 6 atomic layers, and was built at the bulk's r²SCAN+rVV10 lattice constants. Its lowest two layers are held, as is the underside's ending of H. The top's reconstruction and cover were chosen, and weren't tested against others. For this record DFT relaxed all but the 96 held atoms of the slab's 222 (Si₈₀C₈₀H₆₂), in a periodic cell of 12.30 by 21.30 Å at 90° (2.62 nm²) that is 22.5 Å high.", "dft": "Plane-wave PAW DFT in our DFT code, with a cutoff of 510 eV (around which the plane waves fade out), the single k-point (0.25, 0.25), Gaussian smearing of 0.02 eV and a dipole correction. Each gas is one molecule in a box, at the same cutoff. Structures were converged on r²SCAN+rVV10's own forces, to 0.03 eV/Å unless a doubt says otherwise, by our optimiser, in which a learned potential only chooses the next point. Each energy is then a single point with a search for lower electronic states, magnetic ones included. The values in HSE06-D3(BJ), rev-vdW-DF2 and RPBE are such single points on r²SCAN+rVV10's structures, and not those methods' own minima or saddles. RPBE has no dispersion term, so can put a state that dispersion binds, as it does a large adsorbed molecule, far too high.", "search": "Paths were searched with the potential PET-MAD (PET-MAD-S 1.6, learned from r²SCAN without spin), with D3(BJ) added. From 2 choices of reacting atoms it relaxed 111 poses with the bonds half made, tried to climb from 15 of them to saddles, and drove the bonds from 10 other starts, and found 23 paths, repeats included. The choices were of these sorts: CH(CH₃)₂ goes to the C atom and H to the Si atom; CH(CH₃)₂ goes to the Si atom and H to the C atom. DFT puts this surface lowest with opposed spins on its two bare atoms, but the potential knows no spin and searched on the closed shell's structure, so a radical's route could have been missed. 3 of the lowest paths were then tried in DFT. The record gives one that runs downhill from the gas if there is one, and otherwise the lowest, preferring those without side reactions. Each saddle has a negative curvature in DFT, and was followed down on both sides. A lower path, or another reaction altogether, may exist. Any barrier between the gas and the path's start wasn't searched for in DFT.", "zero_point_terms": "They are harmonic, from the vibrations of 13 atoms at and around the reacting bonds, with all the others held. Each is for r²SCAN+rVV10's own states, and needn't suit a method whose value is between others. None is given for a value whose free molecule isn't wholly among those atoms."}, "known_errors": ["This sort of step missed our check against measurements. Against 3 measured activation energies of hydrides' and HCl's sticking on Si(001) and Ge(001), with zero-point terms added and the lowest of our mechanisms for each, r²SCAN+rVV10 was off by 0.33 eV on average (98% of their mean size), and too low in each. On the same structures the error was 0.26 eV (77%) in HSE06-D3(BJ), 0.21 eV (62%) in rev-vdW-DF2, 0.19 eV (57%) in RPBE. An apparent activation energy of sticking is only a rough measure of the saddle's energy from the gas.", "In 94 random steps of this kind, a second search with two to four times the tries found a path more than 0.1 eV lower, or one with no barrier, in 6, where barriers averaged 1.0 eV. Six slower ones hadn't ended, and neither search can find a mechanism that wasn't among its routes.", "On our structures, mostly of non-metals, VASP's single points repeated 133 of r²SCAN+rVV10's barriers to 0.008 eV on average (1% of their mean size), and 159 reaction energies to 0.012 eV (1%). A finer k-mesh moved such values by under 0.01 eV on average (under 1%), and by 0.17 eV at most.", "Energies are electronic ones, extrapolated to no smearing, with no zero-point, thermal or entropy terms and no spin–orbit coupling. They hold for this slab and coverage, and the slab's size wasn't varied for this case."], "reacting_bonds": {"site_and_mechanism": "CH(CH₃)₂ goes to the Si atom and H to the C atom", "bonds_to_form": ["C223–Si50", "H232–C30"], "bonds_to_break": ["C223–H232"]}, "outcome": "One saddle was found on the path.", "values": [{"quantity": "barrier", "definition": "The energy of the saddle less that of the adsorbed complex. The path itself starts 0.07 eV above the latter, and no barrier between those two was calculated.", "eV": {"r²SCAN+rVV10": 0.66, "HSE06-D3(BJ)": 0.47, "rev-vdW-DF2": 0.52, "RPBE": 1.19}, "agreement": "The slab's 3 methods with dispersion span 0.19 eV, or 29% of r²SCAN+rVV10's value.", "zero_point_term_to_add_eV": {"r²SCAN+rVV10": -0.17}}, {"quantity": "saddle's energy from the gas", "definition": "The energy of the saddle less that of the reactants apart. It's negative where the saddle lies below the gas's level.", "eV": {"r²SCAN+rVV10": 0.34, "HSE06-D3(BJ)": 0.06, "rev-vdW-DF2": 0.19, "RPBE": 1.37}, "agreement": "The slab's 3 methods with dispersion agree on the sign, and span 0.28 eV, or 82% of r²SCAN+rVV10's value. RPBE, without dispersion, has the same sign as r²SCAN+rVV10."}, {"quantity": "reverse barrier", "definition": "The energy of the saddle less that of the path's end.", "eV": {"r²SCAN+rVV10": 2.61, "HSE06-D3(BJ)": 2.7, "rev-vdW-DF2": 2.47, "RPBE": 2.44}, "agreement": "The slab's 3 methods with dispersion span 0.23 eV, or 9% of r²SCAN+rVV10's value.", "zero_point_term_to_add_eV": {"r²SCAN+rVV10": -0.17}}, {"quantity": "largest rise", "definition": "Each method's own largest rise from one state to a later one, between the reactants and the products, among the states that it calculated. In r²SCAN+rVV10 it's from the adsorbed complex to the saddle.", "eV": {"r²SCAN+rVV10": 0.66, "HSE06-D3(BJ)": 0.47, "rev-vdW-DF2": 0.52, "RPBE": 1.37}, "agreement": "The slab's 3 methods with dispersion span 0.19 eV, or 29% of r²SCAN+rVV10's value.", "zero_point_term_to_add_eV": {"r²SCAN+rVV10": -0.17}}, {"quantity": "adsorption energy", "definition": "The energy of the adsorbed complex less that of the reactants apart. It's negative where the gas binds, before it reacts. Only places near the reacting sites were searched.", "eV": {"r²SCAN+rVV10": -0.31, "HSE06-D3(BJ)": -0.4, "rev-vdW-DF2": -0.34, "RPBE": 0.18}, "agreement": "The slab's 3 methods with dispersion agree on the sign, and span 0.09 eV, or 29% of r²SCAN+rVV10's value. RPBE, without dispersion, has the opposite sign to r²SCAN+rVV10."}, {"quantity": "reaction energy", "definition": "The energy of the path's end less that of the reactants apart. It's negative where the step releases energy. The product is the minimum in which this path ends, and may not be the lowest.", "eV": {"r²SCAN+rVV10": -2.27, "HSE06-D3(BJ)": -2.64, "rev-vdW-DF2": -2.28, "RPBE": -1.07}, "agreement": "The slab's 3 methods with dispersion agree on the sign, and span 0.37 eV, or 16% of r²SCAN+rVV10's value. RPBE, without dispersion, has the same sign as r²SCAN+rVV10."}], "rate_constants": {"about": "log₁₀ of rates in s⁻¹ over one saddle at one site, by harmonic transition-state theory. Each takes its method's energies, and r²SCAN+rVV10's quantum vibrations of the atoms that the zero-point terms cover, with those under 50 cm⁻¹ raised to that. The spread is that of the methods with dispersion. It isn't the whole error, since tunnelling, other paths, anharmonic motion and the other atoms' entropy are left out. None is given where a barrier is too low for the theory, or from a molecule that the method binds by under 3kT. They haven't been checked against measurements, and aren't rates of growth or etching.", "tables": [{"of": "From the adsorbed complex over the saddle. The molecule can desorb instead, so this doesn't rank gases by how readily they react.", "rates": [{"celsius": 1100, "log10_per_second": {"r²SCAN+rVV10": null, "HSE06-D3(BJ)": 11.9, "rev-vdW-DF2": null, "RPBE": null}}]}, {"of": "Backwards from the path's end over the saddle.", "rates": [{"celsius": 1100, "log10_per_second": {"r²SCAN+rVV10": 4.4, "HSE06-D3(BJ)": 4.1, "rev-vdW-DF2": 5.0, "RPBE": 5.1}, "spread_in_decades": 0.9}, {"celsius": 1350, "log10_per_second": {"r²SCAN+rVV10": 5.9, "HSE06-D3(BJ)": 5.6, "rev-vdW-DF2": 6.3, "RPBE": 6.4}, "spread_in_decades": 0.7}, {"celsius": 1600, "log10_per_second": {"r²SCAN+rVV10": 6.9, "HSE06-D3(BJ)": 6.7, "rev-vdW-DF2": 7.3, "RPBE": 7.4}, "spread_in_decades": 0.6}]}]}, "states": {"about": "All of these are r²SCAN+rVV10's, unless a key names another method. An atom's number is its place in the cell, and a bonded neighbour is any atom within about 1.3 times the sum of the covalent radii, which at a saddle can be a mere contact. Energies count from the surface before the step, with any arriving gas far away. An imaginary wavenumber is from DFT's curvature along a direction that the optimiser's model gave, so its size is a lower limit. Stiff vibrations are the harmonic ones above 1300 cm⁻¹, of the atoms around the reacting bonds alone. Bader's charges are left out where their basins were doubtful, and on a slab with covalent bonds between like atoms, where their signs can mislead. Löwdin's are on another scale, and are too positive by the electrons that their orbitals miss, as their mean shows. Atoms' moments are Hirshfeld's. A slab's gap and edges are those of the whole thin slab at its k-points, surface states and underside included, so they aren't the material's own. Those points omit Γ, so they can overstate even the slab's gap, and serve only to compare states. Where a molecule has no bound empty level, its LUMO is a state of its box. The dipole is the whole cell's, and is positive where its positive end is on top.", "in_order": [{"state": "the surface before the step", "is": "a minimum", "bonded_neighbours_Å": {"C30": "Si46 1.84, Si14 1.84, Si15 1.85", "Si50": "C82 1.88, C86 1.88, C85 1.88"}, "loewdin_charges_e": {"C30": -0.8, "Si50": 0.83, "mean of all atoms": 0.04}, "moments_muB": {"cell": 0.0, "C30": 0.57, "Si50": -0.55}, "gap_eV": {"r²SCAN+rVV10": 1.09, "HSE06-D3(BJ)": 1.58}, "band_edges_from_the_vacuum_eV": {"r²SCAN+rVV10": {"highest_filled": -5.36, "lowest_empty": -4.27}, "HSE06-D3(BJ)": {"highest_filled": -5.56, "lowest_empty": -3.98}}, "dipole_e_Å": -2.43}, {"state": "the arriving gas", "is": "a molecule of C₃H₈", "lengths_Å": {"C223–H232": 1.09}, "stiff_vibrations_per_cm": [1319, 1359, 1495, 3012, 3046], "bonded_neighbours_Å": {"C223": "H232 1.09, H233 1.09, C228 1.52, C224 1.52", "H232": "C223 1.09"}, "loewdin_charges_e": {"C223": -0.24, "H232": 0.18, "mean of all atoms": 0.03}, "homo_lumo_gap_eV": {"r²SCAN+rVV10": 7.92, "HSE06-D3(BJ)": 8.3}}, {"state": "the adsorbed complex", "is": "a minimum off the path, the lowest that was found with the gas whole, which may lie at another site", "energy_eV": -0.31, "lengths_Å": {"C223–H232": 1.1, "H232–Si50": 2.94, "H227–H209": 2.3}, "stiff_vibrations_per_cm": [1308, 1350, 1479, 2953, 3029], "bonded_neighbours_Å": {"Si50": "C82 1.88, C86 1.88, C85 1.89", "H209": "C29 1.10", "C223": "H233 1.09, H232 1.10, C228 1.52, C224 1.52", "H227": "C224 1.09", "H232": "C223 1.10"}, "loewdin_charges_e": {"Si50": 0.84, "H209": 0.2, "C223": -0.23, "H227": 0.17, "H232": 0.14, "mean of all atoms": 0.04}, "moments_muB": {"cell": 0.0, "C30": 0.56, "Si50": -0.51}, "gap_eV": {"r²SCAN+rVV10": 1.0, "HSE06-D3(BJ)": 1.5}, "dipole_e_Å": -2.39}, {"state": "the path's start", "is": "a minimum", "energy_eV": -0.25, "lengths_Å": {"C223–Si50": 3.49, "H232–C30": 3.35, "C223–H232": 1.13}}, {"state": "the saddle", "is": "a saddle", "energy_eV": 0.34, "lengths_Å": {"C223–Si50": 2.32, "H232–C30": 1.76, "C223–H232": 1.34}, "angles_deg": {"H232–C223–Si50": 72, "C223–H232–C30": 165}, "imaginary_wavenumber_per_cm": 1138, "stiff_vibrations_per_cm": [1419, 2830], "bonded_neighbours_Å": {"C30": "Si46 1.82, Si14 1.84, Si15 1.86", "Si50": "C82 1.85, C86 1.86, C85 1.88, C223 2.32", "C223": "H233 1.11, H232 1.34, C224 1.53, C228 1.55, Si50 2.32", "H232": "C223 1.34"}, "loewdin_charges_e": {"C30": -1.03, "Si50": 1.15, "C223": -0.29, "H232": 0.2, "mean of all atoms": 0.04}, "gap_eV": {"r²SCAN+rVV10": 2.85, "HSE06-D3(BJ)": 3.44}, "dipole_e_Å": -2.39}, {"state": "the path's end", "is": "a minimum", "energy_eV": -2.27, "lengths_Å": {"C223–Si50": 1.98, "H232–C30": 1.09, "C223–H232": 2.79}, "stiff_vibrations_per_cm": [2963, 3064], "bonded_neighbours_Å": {"C30": "H232 1.09, Si15 1.87, Si14 1.87, Si46 1.87", "Si50": "C86 1.90, C85 1.92, C82 1.92, C223 1.98", "C223": "H233 1.10, C228 1.54, C224 1.54, Si50 1.98", "H232": "C30 1.09"}, "loewdin_charges_e": {"C30": -0.94, "Si50": 1.04, "C223": -0.33, "H232": 0.2, "mean of all atoms": 0.04}, "gap_eV": {"r²SCAN+rVV10": 3.36, "HSE06-D3(BJ)": 3.98}, "dipole_e_Å": -2.27}]}, "structures": {"about": "Positions in Å of the reacting groups and the atoms that hold them, with the vacuum along +z. The slab is periodic in its plane, so two bonded atoms may be printed a cell apart. The minima and saddles are r²SCAN+rVV10's.", "the path's start": "Si14 3.12 8.84 12.73; Si15 6.09 8.84 12.74; C30 4.60 9.68 12.10; Si46 4.63 9.74 10.31; Si50 3.09 12.40 9.99; C82 3.07 10.63 9.62; C85 1.54 13.32 9.63; C86 4.62 13.32 9.63; C223 3.12 13.14 13.39; C224 2.01 12.53 14.24; H225 1.03 12.64 13.78; H226 2.20 11.47 14.44; H227 1.98 13.04 15.21; C228 4.49 12.91 13.99; H229 5.26 13.50 13.49; H230 4.49 13.20 15.05; H231 4.77 11.86 13.93; H232 3.10 12.67 12.37; H233 2.93 14.20 13.23", "the saddle": "Si14 3.09 8.82 12.72; Si15 6.05 8.89 12.73; C30 4.54 9.76 12.10; Si46 4.61 9.73 10.28; Si50 3.12 12.40 10.19; C82 3.07 10.64 9.62; C85 1.56 13.31 9.66; C86 4.63 13.32 9.63; C223 3.41 12.59 12.48; C224 2.23 12.43 13.44; H225 1.26 12.36 12.96; H226 2.38 11.56 14.09; H227 2.19 13.31 14.09; C228 4.65 12.92 13.36; H229 5.39 13.52 12.85; H230 4.31 13.48 14.23; H231 5.12 11.99 13.70; H232 3.86 11.38 12.12; H233 3.22 13.56 11.97", "the path's end": "Si14 3.07 8.75 12.74; Si15 6.15 8.76 12.75; C30 4.61 9.61 12.11; Si46 4.61 9.74 10.24; Si50 3.09 12.46 10.36; C82 3.08 10.67 9.65; C85 1.54 13.32 9.64; C86 4.62 13.33 9.64; C223 3.13 12.98 12.27; C224 2.03 12.66 13.29; H225 1.03 12.52 12.88; H226 2.29 11.77 13.88; H227 1.96 13.49 14.00; C228 4.40 13.07 13.12; H229 5.25 13.53 12.62; H230 4.17 13.70 13.99; H231 4.73 12.11 13.52; H232 4.61 10.62 12.52; H233 2.94 14.03 12.00"}, "run_times": ["relaxations with the learned potential PET-MAD and D3(BJ) (222 atoms): 46 s on 8 vCPUs (AMD EPYC).", "r²SCAN+rVV10 relaxation in our DFT code, with the learned potential PET-MAD choosing the steps, 7 runs (222 to 233 atoms): 60 to 697 s each on 16 vCPUs (AMD EPYC).", "r²SCAN+rVV10 single point in our DFT code, with a search for lower electronic states, 10 runs (222 to 233 atoms): 210 to 561 s each on 16 vCPUs (AMD EPYC, Intel Xeon).", "search for the step's paths with the learned potential PET-MAD and D3(BJ) (233 atoms): 4,944 s on 16 vCPUs (AMD EPYC).", "r²SCAN+rVV10 relaxation of a molecule in our DFT code, with the learned potential PET-MAD choosing the steps (11 atoms): 15 s on 8 vCPUs (AMD EPYC).", "r²SCAN+rVV10 single point of a molecule in our DFT code, with a search for lower electronic states (11 atoms): 20 s on 8 vCPUs (AMD EPYC).", "r²SCAN+rVV10 search for saddles and their ends in our DFT code, with the learned potential PET-MAD choosing the steps (233 atoms): 2,761 s on 16 vCPUs (AMD EPYC).", "rev-vdW-DF2 single point of a molecule in our DFT code, with a search for lower electronic states (11 atoms): 13 s on 8 vCPUs (AMD EPYC).", "RPBE single point of a molecule in our DFT code, with a search for lower electronic states (11 atoms): 7 s on 8 vCPUs (AMD EPYC).", "HSE06-D3(BJ) single point of a molecule in our DFT code, with a search for lower electronic states (11 atoms): 15 s on 8 vCPUs (AMD EPYC).", "rev-vdW-DF2 single point in our DFT code, with a search for lower electronic states (222 atoms): 191 s on 16 vCPUs (AMD EPYC).", "RPBE single point in our DFT code, with a search for lower electronic states (222 atoms): 183 s on 16 vCPUs (AMD EPYC).", "HSE06-D3(BJ) single point in our DFT code, with a search for lower electronic states (222 atoms): 29 s on one H200.", "rev-vdW-DF2 single points on 3 structures in our DFT code, with a search for lower electronic states (233 atoms): 386 s on 16 vCPUs (AMD EPYC).", "RPBE single points on 3 structures in our DFT code, with a search for lower electronic states (233 atoms): 358 s on 16 vCPUs (AMD EPYC).", "HSE06-D3(BJ) single points on 3 structures in our DFT code, with a search for lower electronic states (233 atoms): 86 s on one H200.", "r²SCAN+rVV10 force constants by finite differences in our DFT code, 4 runs (222 to 233 atoms): 1,244 to 4,878 s each on 16 vCPUs (AMD EPYC).", "r²SCAN+rVV10 force constants by finite differences in our DFT code (11 atoms): 82 s on 8 vCPUs (AMD EPYC)."]}